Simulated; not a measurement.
{"formula": "NaAlTe2", "space_group": "I4/mcm", "property": "electronic permittivity and Born charges", "method": {"name": "HSE06 perturbation theory, with the ions held, on the structure from r²SCAN+rVV10", "program": "dft", "known_error": "In our tests of HSE06 on 19 crystals without moments, the electronic permittivity was typically 2% from the measured one, and at worst 35% too low."}, "notes": ["The indices and the reflectance, at normal incidence, hold well below the gap and above the vibrations, and the polarisability is by Clausius and Mossotti's relation. A single permittivity is a mean over directions, and the single index and the reflectance follow from the mean electronic permittivity. The principal indices are listed lowest first, and the birefringence is their spread.", "Tensors have x along a and y in the plane of a and b, and a Born tensor is that of the atom at its site's listed position, with a row for each direction of the field.", "The structure's stability wasn't tested in HSE06.", "The values leave out spin–orbit coupling.", "The remaining notes are on the crystal's structure and ground state.", "The gap in r²SCAN+rVV10 is typically 20 to 30% too narrow, by our tests."], "structure": {"cell": {"a": 8.2, "c": 6.823}, "sites": [["Na", "4a", 0, 0, 0.25], ["Al", "4b", 0, 0.5, 0.25], ["Te", "8h", 0.1738, 0.6738, 0]], "relaxed_in": "r²SCAN+rVV10", "starting_structure": "a calculated one from the Materials Project"}, "values": {"electronic_permittivity": 6.65, "refractive_index": 2.58, "principal_refractive_indices": [2.481, 2.481, 2.764], "birefringence": 0.283, "reflectance_below_the_gap": 0.195, "electronic_polarisability_Å3_per_formula_unit": 17.9, "electronic_permittivity_tensor": [[6.16, 0, 0], [0, 6.16, 0], [0, 0, 7.64]], "born_charges_e": [{"site": "Na", "mean": 1.42, "tensor": [[1.56, 0, 0], [0, 1.56, 0], [0, 0, 1.13]]}, {"site": "Al", "mean": 2.52, "tensor": [[2.06, 0, 0], [0, 2.06, 0], [0, 0, 3.43]]}, {"site": "Te", "mean": -1.97, "tensor": [[-1.81, -0.24, 0], [-0.24, -1.81, 0], [0, 0, -2.28]]}]}, "ground_state": {"method": "r²SCAN+rVV10", "program": "dft", "energy_above_hull_meV_per_atom": 0, "magnetic_order": "none"}, "run_times": {"this_property": ["HSE06 single point (8 atoms, 3×3×3 k-mesh): 6 s on 16 vCPUs (AMD EPYC).", "HSE06 DFPT permittivity and Born charges with their ground state (8 atoms, 3×3×3 k-mesh, 6×6×6 k-mesh for the field's response in a reduced basis, 8×8×8 k-mesh for the sum of the electric susceptibility, 2×2×2 k-mesh for the exact exchange in that response): 8.0 min on 16 vCPUs (AMD EPYC).", "Together these used 2.2 vCPU-hours."]}}